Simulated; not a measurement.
{"formula": "Mg2CrI6", "space_group": "C2/m", "property": "Bader charges", "method": {"name": "r²SCAN+U+rVV10 (U = 1 eV on Cr), with Bader's analysis of the density", "program": "our DFT code", "known_error": "In our tests on over 100 crystals, our DFT code's and VASP's mean charges of an element differed by 0.01 e in the median, and by about 0.3 e at most, in perchlorates, where our DFT code's match a calculation with all the electrons."}, "notes": ["Sites are numbered by element in the order of the structure's list, and are given only where an element's atoms differ by 0.05 e or more.", "A Bader charge is not an oxidation state: in a salt it's usually smaller, and in an alloy it also counts how the atoms share the space.", "Our own script averages the atoms' charges, and gives any maximum of the density on a bond between two like atoms of a non-metal or metalloid to those atoms.", "The values leave out spin–orbit coupling.", "The remaining notes are on the crystal's structure and ground state.", "In our tests on five chlorides and bromides, the gap in r²SCAN with a U was up to 1.5 eV too narrow.", "r²SCAN+U+rVV10 can choose the wrong magnetic order, or give one to a crystal that really has none."], "values": {"mean_charges_e": {"Mg": 1.68, "Cr": 1.12, "I": -0.74}, "charges_of_unlike_sites_e": {"I1": -0.84, "I2": -0.84, "I3": -0.56}, "mean_basin_volumes_Å3": {"Mg": 6.5, "Cr": 13.9, "I": 46.4}}, "structure": {"cell": {"a": 7.288, "b": 4.072, "c": 20.638, "beta": 92}, "sites": [["Mg", "4i", 0.3455, 0, 0.6676], ["Cr", "2a", 0, 0, 0], ["I", "4i", 0.0206, 0, 0.7488], ["I", "4i", 0.3298, 0, 0.4136], ["I", "4i", 0.3632, 0, 0.92]], "relaxed_in": "r²SCAN+U+rVV10 (U = 1 eV on Cr)", "starting_structure": "a calculated one, made by putting other elements into a structure from the Materials Project or the Crystallography Open Database and relaxing it with the learned potential PET-OMat"}, "ground_state": {"method": "r²SCAN+U+rVV10", "program": "our DFT code", "energy_above_hull_meV_per_atom": 5, "magnetic_order": "antiferromagnetic"}, "run_times": {"this_property": ["Our DFT code, r²SCAN+U+rVV10 single point with Bader charges (18 atoms, 80 k-points, spin-polarised): 49 s on 16 vCPUs (AMD EPYC)."]}}